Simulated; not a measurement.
{"formula": "K3Mo2Br9", "space_group": "P6_3/m", "property": "lattice thermal conductivity", "of": {"temperature_K": 300}, "method": {"name": "the phonons' Boltzmann equation by relaxation times, with three-phonon and isotope scattering but none by spins, and wave-like tunnelling between branches, on forces from r²SCAN+U+rVV10", "program": "The DFT code and phono3py 4.13, with our own scripts for the force constants", "known_error": "In our tests near 300 K, some in PBEsol, crystals that were too anharmonic for this method or had imaginary modes came out at 0.3 to 4 times the measured value."}, "notes": ["An element's sites are numbered in the order in which the structure lists them.", "Wavevectors q are in the reciprocal axes of the conventional cell.", "The remaining notes are on the crystal's structure and ground state.", "r²SCAN+U+rVV10 can choose the wrong magnetic order, or give one to a crystal that really has none."], "caution": "Some of these results are doubtful; see the notes after them.", "values": {"conductivity_W_per_m_K": null}, "structure": {"cell": {"a": 7.373, "c": 18.609}, "sites": [["K", "2a", 0, 0, 0.25], ["K", "4f", "1/3", "2/3", 0.0567], ["Mo", "4f", "1/3", "2/3", 0.6623], ["Br", "6h", -0.0044, 0.4497, 0.25], ["Br", "12i", 0.1146, 0.3366, 0.5868]], "relaxed_in": "r²SCAN+U+rVV10 (U = 2.7 eV on Mo)", "starting_structure": "a measured one from the Crystallography Open Database"}, "ground_state": {"method": "r²SCAN+U+rVV10", "program": "dft", "energy_above_hull_meV_per_atom": 0, "magnetic_order": "antiferromagnetic"}, "notes_on_the_results": {"notes": ["The conductivity isn't settled, since the fitted force constants give imaginary phonons, among them one of 4i cm⁻¹ at q = (1/6, 0, 0) (in the Brillouin zone of P6_3/m), moving the atoms mostly along c, with 70% of its kinetic energy on Br (50% on Br2 and 21% on Br1), 16% on Mo and 13% on K, which may be the fit's error or a real instability.", "With the imaginary modes simply left out, phono3py gives 0.23 W/(m K) at 300 K, as a mean over directions, with principal values from 0.22 to 0.24. That is by relaxation times and tunnelling, and without four-phonon scattering. It may be far off, and counts as no value. In our test in DFT, five real crystals with modes of up to 110i cm⁻¹ came out at 0.3 to 1.9 times their measured conductivities.", "The forces are those of the antiferromagnetic state that was calculated, at 0 K. Its spins then have less symmetry than the crystal, so the fit averages the force constants over their domains, and misses the harmonic forces by 0.4%. Heat that the spins carry is left out, and so is their scattering of phonons. That scattering would lower the lattice's part, above all where the spins are disordered. In our test at 300 K, MnF₂, MnO and MnTe, and NiO and Fe₂O₃ with a U, came out at 0.7 to 1.4 times their measured conductivities, but Cr₂O₃ at 3.4 times.", "Its harmonic spectrum, by frozen waves, leaves it unsettled whether any mode is imaginary. The lowest came out at 4i cm⁻¹ at q = (1/5, 0, 0).", "The remaining notes are on the crystal's structure and ground state.", "A U works against bonds between atoms of Mo or W, and favours moments in their place. In this crystal, atoms of Mo or W have moments, and their polyhedra share edges or faces. Not all such neighbours really bond. But if these do, their moments, their couplings and the gap may be false, and a form with shorter bonds may be more stable.", "The gap in r²SCAN+U+rVV10 may be too narrow, but a U on Mo or W can also open a gap in a crystal that is really a metal."]}, "run_times": {"this_property": ["Drawing of randomly displaced supercells: 3 s on 4 vCPUs (AMD EPYC).", "r²SCAN+U+rVV10 single point, 30 runs (spin-polarised): from 55 s (168 atoms, 1 k-point) to 4.8 min (280 atoms, 2 k-points) on 16 vCPUs, summing to 75 min.", "PBEsol+U single point, 2 runs (56 atoms, spin-polarised): 14 s (6 k-points) and 52 s (24 k-points) on 16 vCPUs (AMD EPYC).", "PBEsol+U relaxation (56 atoms, 6 k-points, spin-polarised, 6 steps): 30 s on 16 vCPUs (Intel Xeon).", "PBEsol+U single point with band energies, 2 runs (56 atoms, 24 k-points, spin-polarised): 85 s (bands at 34 k-points) and 91 s (bands at 38 k-points) on 16 vCPUs (Intel Xeon).", "PBEsol+U DFPT permittivity and Born charges with their ground state (56 atoms, 12 k-points, further k-points of its own for the field's response, spin-polarised): 3.8 min on 16 vCPUs (AMD EPYC).", "phono3py, harmonic phonons, after a fit of force constants to given forces (28 atoms, 243 q-points): 97 s on 16 vCPUs (AMD EPYC).", "phono3py, phonon Boltzmann transport by relaxation times with three-phonon scattering, after a fit of force constants to given forces (28 atoms, 243 q-points): 4.0 min on 16 vCPUs (AMD EPYC).", "Together these used 24 vCPU-hours."]}}